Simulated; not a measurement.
{"property": "binding energies and charge levels of a defect pair", "host": "zinc-blende GaAs", "formula": "GaAs", "space_group": "F-43m", "defect": "Cu on a site of Ga next to Te on a site of As", "symbol": "Cu_Ga–Te_As", "method": "The defects' values and the gaps are calculated by DFT, and not measured. The main ones are the hybrid HSE06's, with r²SCAN's beside them where those were obtained. The program is the DFT code (and for some runs version 0.2.0), a plane-wave PAW code, at 420 eV, with one mean-value k-point in each supercell. In every functional the cell is held at r²SCAN's lattice, and the host's sites and the distances between them are r²SCAN's. At each charge r²SCAN relaxed many starts in the small cell (sites, bonds made or broken, spins and random moves), and the best of those in the main cell. HSE06 then relaxed the best few at the charges that might be stable, with further starts where a carrier might settle on one atom. In the main cell the lowest states' energies add r²SCAN's change from that k-point to a 2×2×2 mesh. Charged cells have Kumagai and Oba's correction (Phys. Rev. B 89, 195205), by our own code, with the static permittivity. Band edges are the perfect crystal's in the same functional, a hybrid's from a coarse mesh plus r²SCAN's change to a fine one, and they aren't shifted to the measured gap. As a check of the size, r²SCAN's lowest structures were relaxed again in the large cell. There is no spin–orbit coupling, dispersion term or vibrational energy. Each run's spin is collinear and fixed. Open shells with no net spin were tried only on dangling bonds in a covalent crystal, or where some moments had turned over by themselves. Holes on separate anions were mostly tried only with parallel spins, so their net spin is undecided.", "known_error": "Against 60 measured levels of pairs, most of them in Si and none a deep one in an oxide, this method's HSE06 missed by 0.09 eV on average and by at most 0.42, so close levels or spins may be in the wrong order, and 14 of the 60 came out metastable or at or beyond a band's edge. Against 18 measured binding energies HSE06 missed by 0.21 eV on average and by at most 0.74, nearly always binding too strongly. Other functionals' values weren't checked against measurements. Levels in wide-gap oxides and nitrides are probably less sure, since they move with the share of exact exchange. The large cell moved about 95% of r²SCAN's levels and bindings by 0.09 eV or less, though it tends to move a layered host's further. Searching 61 defects again, with three times the random moves, found a lower state in HSE06 for 5 of them, by 0.2 to 0.5 eV, and at 7 of 183 stable charges.", "definitions": "The two parts are nearest neighbours of their kinds of site, and an interstitial lies beside its partner or on an atom beside it. A binding energy is the separate parts' energy less the pair's, so it's positive where they attract. At a fixed charge the parts share it in the cheapest way that their counted states allow, which may leave a hole (h⁺) or an electron (e⁻) to the crystal. At a given Fermi level each has its own stable charge, and electrons come and go at that level. A neutral defect is the lowest of its neutral state and its charged ones with their carriers given to the crystal, at the band's edge or self-trapped. Each charge has the lowest sites, shape and spin that were found for it, so a level may join states on unlike sites. Levels are thermodynamic. Stable charges, structures and unlabelled values are HSE06's. A level at or just beyond an edge is of a localised state, and may lie inside the real gap, above all where HSE06's is too narrow. Another functional's values are for the same charges, from its own valence band, and may lie outside its own gap. They're left out where no such state was obtained in it, or its lowest isn't counted. A state isn't counted if a carrier has over 30% of its weight spread on the far half of the atoms, so shallow, hydrogen-like levels are missing, and such a donor or acceptor shows as charged across the gap. Nor is one in which the host breaks down at an extreme charge, by joining its anions with more holes than the parts bring or by further atoms leaving their sites, though most that have a milder charge's shape do count, as do most pairs with v_O at +2. Such states weren't searched in full. A state's energy is its cell's less the perfect cell's, with its electrons exchanged at the valence band's top and no reservoir for its atoms. Its nearest atoms are in Å from its middle. An atom's moment is the spin in its share of the cell, which can be a neighbour's dangling bond's. A small v is a vacancy.", "notes_with_values_in_HSE06_unless_they_name_another_method": [], "band_gap_eV": {"HSE06": 1.35, "r2SCAN": 0.96}, "binding_energies": {"at_fixed_charge": [{"reaction": "Cu_Ga(-1) + Te_As(+1) → Cu_Ga–Te_As(0)", "binding_eV": {"HSE06": 0.63, "r2SCAN": 0.6, "r2SCAN_in_the_large_cell": 0.6}}, {"reaction": "Cu_Ga(-2) + Te_As(+1) → Cu_Ga–Te_As(-1)", "binding_eV": {"HSE06": 0.89, "r2SCAN": 0.84, "r2SCAN_in_the_large_cell": 0.83}}], "by_fermi_level_in_HSE06": [{"fermi_level": "the valence band's top", "reaction": "Cu_Ga(0) + Te_As(+1) + e⁻ → Cu_Ga–Te_As(0)", "binding_eV": {"HSE06": 0.45}}, {"fermi_level": "mid-gap", "reaction": "Cu_Ga(-2) + Te_As(+1) → Cu_Ga–Te_As(-1)", "binding_eV": {"HSE06": 0.89}}, {"fermi_level": "the conduction band's bottom", "reaction": "Cu_Ga(-2) + Te_As(+1) → Cu_Ga–Te_As(-1)", "binding_eV": {"HSE06": 0.89}}], "between_neutral_defects_in_HSE06": {"binding_eV": {"HSE06": 1.8}, "with_their_carriers_in_the_crystal": ["Te_As(+1)"]}, "further_apart_in_r2SCAN": {"charge": -1, "about": "Some pairings beyond nearest neighbours, on the nearest pair's kinds of site, each relaxed once at its spin, with no search. A negative energy means that it's bound more strongly.", "pairings": [{"sites_apart_Å": 4.7, "energy_above_the_nearest_pair_eV": {"r2SCAN": 0.35}}]}}, "stable_charges_in_HSE06": [0, -1], "charge_transition_levels": [{"transition": "(0/-1)", "above_valence_band_eV": {"HSE06": 0.22, "r2SCAN": 0.18, "r2SCAN_in_the_large_cell": 0.19}, "below_conduction_band_in_HSE06_eV": 1.13}], "parts_alone": {"Cu_Ga": {"stable_charges_in_HSE06": [0, -1, -2], "charge_transition_levels": [{"transition": "(0/-1)", "above_valence_band_eV": {"HSE06": 0.18, "r2SCAN": 0.16, "r2SCAN_in_the_large_cell": 0.14}, "below_conduction_band_in_HSE06_eV": 1.17}, {"transition": "(-1/-2)", "above_valence_band_eV": {"HSE06": 0.49, "r2SCAN": 0.42, "r2SCAN_in_the_large_cell": 0.42}, "below_conduction_band_in_HSE06_eV": 0.86}]}, "Te_As": {"stable_charges_in_HSE06": [1], "charge_transition_levels": []}}, "states": [{"method": "HSE06, with r²SCAN's change to the finer mesh in its energy", "charge": 0, "stable_for_fermi_levels_eV": [0.0, 0.22], "net_spin_μB": 1, "structure": "One Te lies on a 4-fold site of As, with 1 Cu at 2.58 Å and 3 Ga at 2.64 Å. One Cu lies on a 4-fold site of Ga, with 3 As at 2.35 to 2.37 Å and 1 Te at 2.58 Å. Those two atoms are 2.58 Å apart. Its largest moments, in μB, are 0.19 on Cu, 0.16 on As and 0.15 on As.", "energy_eV": {"HSE06": -4966.143}, "of_which_Kumagai_Oba_correction_eV": 0, "nearest_atoms": ["Te -0.73 -0.75 0.75", "Cu 0.73 0.75 -0.75", "As -0.73 2.05 -2.05", "As 2.11 -0.72 -2.01", "As 2.10 2.01 0.72", "Ga 0.75 -2.30 2.30", "Ga -2.29 0.73 2.29", "Ga -2.29 -2.29 -0.72"]}, {"method": "HSE06, with r²SCAN's change to the finer mesh in its energy", "charge": -1, "stable_for_fermi_levels_eV": [0.22, 1.35], "net_spin_μB": 0, "structure": "One Cu lies on a 4-fold site of Ga, with 3 As at 2.35 Å and 1 Te at 2.56 Å. One Te lies on a 4-fold site of As, with 1 Cu at 2.56 Å and 3 Ga at 2.63 Å. Those two atoms are 2.56 Å apart.", "energy_eV": {"HSE06": -4965.921}, "of_which_Kumagai_Oba_correction_eV": 0.066, "nearest_atoms": ["Cu -0.74 0.74 0.74", "Te 0.74 -0.74 -0.74", "As 0.74 2.03 2.03", "As -2.03 -0.74 2.03", "As -2.03 2.03 -0.74", "Ga 2.28 -2.28 0.72", "Ga -0.73 -2.29 -2.29", "Ga 2.29 0.73 -2.29"]}], "search": {"charges_tried": [-3, -2, -1, 0, 1, 2, 3], "r2SCAN_relaxations_in_the_small_cell": 301, "r2SCAN_relaxations_in_the_main_cell": 14, "HSE06_relaxations": 4}, "host_crystal": {"lattice": "relaxed in r²SCAN", "primitive_cell_Å": ["2.8335 -2.8335 0.0000", "-2.8335 0.0000 -2.8333", "2.8335 2.8335 0.0000"], "atoms_Å": ["Ga 0.0000 0.0000 0.0000", "As 1.4167 -1.4167 -1.4167"], "static_permittivity_in_r2SCAN_xx_yy_zz": [13.6, 13.6, 13.6], "supercells": {"small": {"atoms": 64, "nearest_image_Å": 11.3}, "main": {"atoms": 216, "nearest_image_Å": 17.0, "matrix": [[3, 6, 3], [3, 0, 3], [3, 0, -3]], "k_point": [0.23, -0.23, -0.25]}, "large": {"atoms": 440, "nearest_image_Å": 23.7}}}, "run_times": ["search of many r²SCAN relaxations, four at a time, in the small cell, 11 runs (64 atoms): 1,015 to 2,074 s each on 16 vCPUs (AMD EPYC).", "r²SCAN relaxation, in the main cell: 72 s on 32 vCPUs (AMD EPYC).", "r²SCAN relaxation, in the main cell, 15 runs: 7 to 21 s each on one H100.", "HSE06 band edges, in the primitive cell (2 atoms): 15 s on 32 vCPUs (AMD EPYC).", "r²SCAN band edges, in the primitive cell, 2 runs (2 atoms): 6 to 25 s each on 32 vCPUs (AMD EPYC).", "HSE06 relaxation, in the main cell, 5 runs: 16 to 50 s each on one H100.", "r²SCAN single point, in the main cell on 2×2×2 k-points: 273 s on 32 vCPUs (AMD EPYC).", "r²SCAN single point, in the main cell on 2×2×2 k-points, 9 runs: 12 to 25 s each on one H100.", "r²SCAN single point, in the main cell, 3 runs: 6 to 9 s each on one H100.", "r²SCAN relaxation, in the large cell, 4 runs: 14 to 49 s each on one H100."]}